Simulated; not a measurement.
{"material": "amorphous Hf₄₀Ta₃₀Zr₃₀ oxide", "family": "optical oxide films and glasses", "design": {"base": "Hf", "second": "Ta", "second_percent": 30, "third": "Zr", "third_percent": 30, "fourth": null, "fourth_percent": 0}, "nominal_atomic_percent": {"Hf": 12.7, "O": 68.25, "Ta": 9.52, "Zr": 9.52}, "method": "One cell of this glass, which learned potentials quenched from the melt and DFT then relaxed. One cell's values scatter about the glass's. Springs kept the hot anions from pairing. So fast a quench leaves more disorder than a real glass has, and the composition may really crystallise or unmix. VASP then calculated the cells in r²SCAN+rVV10 at one k-point, without spin. A cell counts as relaxed if no force is over 0.15 eV/Å. A learned potential proposes how the ions follow a strain or a field, and directions in which it slides are pinned. That can leave one cell's modulus a fifth too high. The moduli are Voigt's averages, an upper bound. Neighbours are counted within 1.32 times the cation's usual distance to its three nearest anions, and their means are over the cations. The mean bond length averages each kind of bond's median. The formation energy is from the elements' crystals and molecules, whose runs had their own cutoff and k-meshes, with no correction. The electrons' responses are plain r²SCAN's. The spectrum is of independent electrons on a finer mesh, with the empty bands raised by HSE06's shift. Tauc's line is fitted where α is 30,000 to 200,000 per cm, and no gap is given where it ends well below the cells' lowest transitions. The index is at 633 nm, from ε∞ in a finite field, with that spectrum's dispersion.", "check_against_measurements": {"summary": "Against measurements on dense films and bulk glasses of oxides and oxynitrides, this method's mean error, and its root-mean-square error in a change, were: density 1% low and 5% (45 cases); Young's modulus 18% low and 21% (29 cases); index 1% high and 3% (34 cases); dielectric constant κ 3% low and 37% (76 cases); Tauc gap 13% low and 23% (31 cases, and 1 with no value). Over amorphous materials of all sorts, they were 1% high and 2% for 50 bond lengths, and 1% high and 13% for 53 coordination numbers. No formation energy or thermal conductivity was compared.", "properties": {"density": {"bar": "met", "least_change_taken_as_resolved": "12%"}, "Young's modulus": {"bar": "missed, with an error in a change of 21% (23% among films), against a bar of 11% and 64% for predicting no change", "least_change_taken_as_resolved": "26%"}, "refractive index": {"bar": "missed, with an error in a change of 4.1% among films, against a bar of 3.5% and 19% for predicting no change", "least_change_taken_as_resolved": "7%"}, "dielectric constant κ": {"bar": "missed, with an error in a change of 37% (45% among films), against a bar of 15% and 90% for predicting no change", "least_change_taken_as_resolved": "57%"}, "Tauc gap": {"bar": "missed, with an error in a change of 23%, against a bar of 9% and 39% for predicting no change", "least_change_taken_as_resolved": "26%"}, "mean bond length": {"bar": "missed, with an error in a change of 2.7% among films, against a bar of 2% and 22% for predicting no change", "least_change_taken_as_resolved": "4%"}, "mean coordination number": {"bar": "missed, with an error in a change of 13% (15% among films), against a bar of 10% and 69% for predicting no change", "least_change_taken_as_resolved": "17%"}}}, "known_limit": "In the comparison with measurements, five of nine films with much La or Zr had a calculated κ of 1.6 to 1.8 times the measured one, though two of LaLuO₃ had a third too little. So a rise in κ that comes from adding either may not be real.", "atoms_in_the_cell": {"Hf": 13, "O": 69, "Ta": 10, "Zr": 9}, "density_g_per_cm3": 7.859, "youngs_modulus_gpa": 122.025, "mean_coordination": 6.406, "mean_bond_length_angstrom": 2.084, "formation_energy_ev_per_atom": -3.463, "static_dielectric_constant": 22.454, "refractive_index": 2.137, "tauc_gap_ev": 4.867, "bulk_modulus_gpa": 118.286, "shear_modulus_gpa": 45.941, "electronic_dielectric_constant": 4.408, "hse06_gap_between_levels_at_gamma_ev": 4.748, "failures": [], "structure_from_the_learned_potential": {"cubic_cell_side_angstrom": 10.897, "positions_angstrom": {"Hf": [[6.741, 6.895, 6.485], [8.368, 9.147, 4.349], [4.575, 8.385, 9.654], [5.623, 1.362, 0.393], [2.211, 10.486, 6.126], [5.016, 9.129, 4.486], [4.379, 1.949, 5.86], [10.861, 9.675, 2.107], [5.841, 3.481, 8.365], [0.558, 1.527, 0.484], [0.644, 8.867, 9.529], [4.751, 5.411, 4.198], [3.074, 10.253, 1.352]], "O": [[2.261, 5.103, 0.395], [5.651, 5.503, 7.503], [0.014, 8.031, 7.691], [6.839, 8.168, 3.454], [7.296, 1.799, 1.511], [2.093, 9.915, 8.231], [4.245, 3.52, 7.079], [8.38, 10.595, 5.869], [8.692, 7.527, 5.648], [7.647, 4.286, 1.606], [0.106, 10.369, 0.129], [9.716, 8.241, 3.078], [8.342, 2.383, 4.101], [4.331, 7.105, 0.458], [4.542, 3.29, 1.032], [2.271, 0.612, 10.521], [4.61, 9.134, 2.433], [7.138, 10.687, 3.521], [0.268, 10.313, 5.973], [1.567, 3.758, 3.767], [7.033, 0.188, 10.445], [8.085, 7.178, 0.968], [5.684, 5.851, 2.366], [5.172, 0.077, 5.437], [5.882, 1.611, 7.301], [6.564, 8.914, 5.892], [3.145, 9.117, 5.172], [10.186, 1.974, 6.944], [6.406, 7.989, 8.315], [3.083, 1.124, 7.293], [5.033, 7.135, 5.221], [6.39, 8.453, 10.662], [9.352, 5.625, 3.257], [1.891, 8.837, 2.251], [3.028, 5.427, 5.503], [4.237, 0.933, 2.01], [1.083, 6.871, 9.915], [4.411, 3.248, 4.178], [8.9, 10.492, 1.304], [9.153, 8.68, 9.794], [0.809, 6.271, 2.426], [10.041, 5.084, 0.616], [8.462, 6.547, 7.96], [10.872, 7.984, 0.807], [9.9, 2.431, 1.659], [2.566, 8.835, 10.626], [9.494, 1.566, 10.315], [2.733, 1.147, 4.771], [6.677, 5.228, 4.974], [10.844, 5.256, 7.813], [4.79, 10.042, 8.27], [9.808, 10.712, 3.604], [8.151, 0.007, 8.26], [9.393, 3.961, 9.548], [2.112, 2.704, 1.236], [9.387, 4.817, 5.817], [3.197, 6.137, 3.026], [4.6, 4.59, 9.76], [0.55, 6.55, 5.275], [1.42, 0.475, 2.175], [6.994, 5.698, 10.08], [4.512, 10.46, 10.676], [7.522, 3.563, 7.384], [6.8, 3.035, 10.31], [10.493, 10.542, 8.708], [3.633, 7.285, 8.352], [4.332, 2.016, 9.606], [1.075, 2.952, 10.003], [2.334, 4.51, 8.776]], "Ta": [[3.005, 3.584, 10.501], [9.744, 6.663, 1.754], [7.715, 7.357, 9.618], [3.387, 0.304, 9.029], [8.386, 0.947, 2.845], [8.844, 10.662, 10.224], [10.166, 6.715, 6.665], [9.803, 0.177, 7.039], [8.701, 3.295, 0.39], [1.639, 5.574, 4.018]], "Zr": [[6.023, 7.789, 1.673], [8.281, 4.359, 4.219], [9.396, 3.704, 7.531], [5.863, 4.767, 0.595], [2.917, 2.255, 3.018], [6.475, 10.576, 7.141], [3.574, 5.504, 7.533], [2.185, 7.112, 0.994], [0.453, 4.979, 9.784]]}}, "structure_relaxed_by_dft": {"cubic_cell_side_angstrom": 10.856, "positions_angstrom": {"Hf": [[6.711, 6.865, 6.442], [8.348, 9.124, 4.357], [4.578, 8.35, 9.61], [5.593, 1.368, 0.407], [2.222, 10.411, 6.113], [5.029, 9.111, 4.456], [4.354, 1.949, 5.858], [10.83, 9.644, 2.122], [5.835, 3.493, 8.342], [0.534, 1.524, 0.5], [0.622, 8.808, 9.528], [4.735, 5.389, 4.176], [3.062, 10.22, 1.357]], "O": [[2.267, 5.07, 0.39], [5.613, 5.495, 7.462], [10.848, 8.008, 7.684], [6.838, 8.137, 3.45], [7.234, 1.806, 1.532], [2.099, 9.849, 8.217], [4.224, 3.516, 7.063], [8.35, 10.569, 5.863], [8.653, 7.499, 5.608], [7.596, 4.282, 1.638], [0.083, 10.339, 0.148], [9.673, 8.201, 3.059], [8.307, 2.364, 4.121], [4.378, 7.007, 0.433], [4.534, 3.29, 1.029], [2.247, 0.594, 10.509], [4.608, 9.097, 2.403], [7.069, 10.645, 3.534], [0.284, 10.227, 5.945], [1.523, 3.742, 3.762], [6.997, 0.204, 10.395], [8.062, 7.124, 0.946], [5.682, 5.845, 2.39], [5.134, 0.074, 5.448], [5.858, 1.618, 7.302], [6.553, 8.885, 5.877], [3.146, 9.072, 5.111], [10.213, 1.967, 6.887], [6.378, 7.945, 8.286], [3.056, 1.114, 7.276], [5.019, 7.119, 5.182], [6.388, 8.44, 10.615], [9.397, 5.575, 3.244], [1.888, 8.804, 2.252], [3.009, 5.411, 5.464], [4.208, 0.941, 2.014], [1.084, 6.82, 9.87], [4.384, 3.237, 4.167], [8.844, 10.453, 1.319], [9.13, 8.645, 9.767], [0.819, 6.248, 2.375], [9.976, 5.048, 0.596], [8.438, 6.519, 7.919], [10.852, 7.965, 0.781], [9.833, 2.431, 1.673], [2.583, 8.777, 10.606], [9.442, 1.582, 10.293], [2.705, 1.132, 4.773], [6.65, 5.206, 4.955], [10.821, 5.233, 7.746], [4.778, 10.004, 8.242], [9.761, 10.668, 3.609], [8.155, 0.026, 8.236], [9.346, 3.946, 9.468], [2.101, 2.686, 1.229], [9.323, 4.825, 5.752], [3.182, 6.122, 2.998], [4.565, 4.593, 9.703], [0.552, 6.593, 5.225], [1.394, 0.478, 2.19], [6.981, 5.634, 10.008], [4.49, 10.413, 10.638], [7.495, 3.555, 7.328], [6.761, 3.033, 10.277], [10.484, 10.515, 8.697], [3.606, 7.267, 8.313], [4.293, 2.021, 9.582], [1.048, 2.922, 9.966], [2.311, 4.456, 8.74]], "Ta": [[2.986, 3.54, 10.452], [9.737, 6.644, 1.755], [7.696, 7.31, 9.586], [3.364, 0.294, 9.006], [8.332, 0.941, 2.846], [8.82, 10.626, 10.186], [10.123, 6.693, 6.624], [9.801, 0.177, 7.014], [8.655, 3.316, 0.377], [1.623, 5.566, 4.0]], "Zr": [[6.038, 7.77, 1.675], [8.214, 4.339, 4.117], [9.372, 3.686, 7.433], [5.796, 4.8, 0.591], [2.866, 2.245, 3.04], [6.462, 10.548, 7.131], [3.541, 5.484, 7.503], [2.213, 7.058, 0.985], [0.444, 4.931, 9.721]]}}, "run_times": ["melt and quench on the learned potential PET-MAD-S 1.6 (with VASP's single points, to correct its pressure), 6 runs (97 to 104 atoms): 7,730 to 11,107 s each on 4 vCPUs (AMD EPYC).", "r²SCAN+rVV10 relaxation in VASP, 6 runs (97 to 104 atoms): 502 to 1,584 s each on 16 vCPUs (AMD EPYC, Intel Xeon).", "r²SCAN response to a field in VASP, 4 runs (101 to 104 atoms): 1,730 to 3,017 s each on 16 vCPUs (AMD EPYC, Intel Xeon).", "r²SCAN+rVV10 force constants in VASP, 4 runs (101 to 104 atoms): 841 to 1,089 s each on 16 vCPUs (AMD EPYC).", "r²SCAN+rVV10 elastic constants in VASP, 6 runs (97 to 104 atoms): 1,134 to 2,116 s each on 16 vCPUs (AMD EPYC).", "HSE06 levels in VASP, 4 runs (101 to 104 atoms): 300 to 462 s each on 16 vCPUs (AMD EPYC).", "r²SCAN optical spectrum in VASP, 4 runs (101 to 104 atoms): 857 to 1,248 s each on 16 vCPUs (AMD EPYC)."]}